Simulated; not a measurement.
{"formula": "MgTe2", "space_group": "Pa-3", "property": "Seebeck coefficient against doping and temperature", "of": {"carriers": "electrons"}, "method": {"name": "Boltzmann equation at a constant relaxation time, on r²SCAN's bands with spin–orbit coupling and without rVV10", "program": "The DFT code and BoltzTraP2 26.3.1"}, "notes": ["BoltzTraP2 interpolated the bands from 130 k-points that symmetry leaves distinct, and misses further points near the edges by about 2 meV.", "Each mass is that of one parabolic band with as many electrons and the same conductivity or Seebeck coefficient.", "While one sign of carrier conducts, the coefficient depends on how the relaxation time changes with energy, and not on its length. The second set of values has scattering in proportion to the density of states, which in doped crystals missed measurements by more, nearly always falling short, and sometimes had the wrong sign.", "Doping only moves the Fermi level in the static crystal's bands, which is crude at 10²¹ per cm³. Phonon drag and polarons are left out, and whether the crystal can be so doped or so heated isn't calculated.", "The remaining notes are on the crystal's structure and ground state.", "The gap in r²SCAN+rVV10 is typically 20 to 30% too narrow, by our tests."], "caution": "Some of these results are doubtful; see the notes after them.", "structure": {"cell": {"a": 7.044}, "sites": [["Mg", "4a", 0, 0, 0], ["Te", "8c", 0.3868, 0.3868, 0.3868]], "relaxed_in": "r²SCAN+rVV10", "starting_structure": "a measured one from the Crystallography Open Database"}, "values": {"net_doping_per_cm3": [1e+18, 1e+19, 1e+20, 1e+21], "seebeck_coefficient_microvolt_per_K": {"300 K": [-408, -218, -85, -65], "600 K": [-555, -362, -200, -116], "900 K": [-660, -485, -301, -166]}, "seebeck_coefficient_with_scattering_by_density_of_states_microvolt_per_K": {"300 K": [-344, -157, -13, 48], "600 K": [-454, -258, -81, 42], "900 K": [-544, -351, -161, -7]}, "conductivity_over_relaxation_time_1e18_per_ohm_m_s": {"300 K": [0.047, 0.46, 3.3, 15], "600 K": [0.029, 0.28, 2.3, 11], "900 K": [0.016, 0.15, 1.4, 9.3]}, "undoped_seebeck_coefficient_microvolt_per_K": {"900 K": 381}, "undoped_seebeck_coefficient_with_scattering_by_density_of_states_microvolt_per_K": {"900 K": -226}, "undoped_conductivity_over_relaxation_time_1e18_per_ohm_m_s": {"900 K": 0.0037}, "undoped_carriers_of_each_sign_per_cm3": {"900 K": 7.1e+16}, "fermi_level_above_the_conduction_band_bottom_eV": {"300 K": [-0.06, 0.01, 0.12, 0.26], "600 K": [-0.2, -0.08, 0.06, 0.22], "900 K": [-0.4, -0.22, -0.04, 0.17]}, "conductivity_mass_in_electron_masses": {"300 K": [0.59, 0.62, 0.84, 1.9], "600 K": [0.99, 1.0, 1.3, 2.5], "900 K": [1.8, 1.8, 2.0, 3.0]}, "seebeck_mass_in_electron_masses": {"300 K": [0.51, 0.52, 0.64, 2.2], "600 K": [0.81, 0.83, 1.0, 2.2], "900 K": [1.4, 1.4, 1.6, 2.4]}, "highest_power_factor_over_relaxation_time_1e10_W_per_m_K2_s": {"300 K": 7.0, "600 K": 16, "900 K": 26}, "doping_at_that_power_factor_per_cm3": {"300 K": 7e+20, "600 K": 1e+21, "900 K": 1e+21}, "seebeck_coefficient_at_that_power_factor_microvolt_per_K": {"300 K": -77, "600 K": -116, "900 K": -166}, "with_a_coefficient_of_at_least_100_microvolt_per_K": {"highest_power_factor_over_relaxation_time_1e10_W_per_m_K2_s": {"300 K": 2.5}, "doping_at_that_power_factor_per_cm3": {"300 K": 3e+19}, "seebeck_coefficient_at_that_power_factor_microvolt_per_K": {"300 K": -138}}, "gap_of_these_bands_eV": 1.29}, "ground_state": {"method": "r²SCAN+rVV10", "program": "dft", "energy_above_hull_meV_per_atom": 0, "magnetic_order": "none"}, "notes_on_the_results": {"notes": ["The undoped crystal's own electrons and holes change the coefficient by 10 μV/K or more up to 10¹⁸ per cm³ at 900 K, and the second set's often at heavier doping and lower temperature too. Those values hang on the gap, and on giving electrons and holes the same relaxation time. r²SCAN usually makes a gap too narrow. HSE06 gives these bands a gap of 1.73 eV.", "The bands have a gap of 1.29 eV, against a gap of 1.36 eV without spin–orbit coupling.", "Within 0.3 eV of their bottom, the conduction bands have minima at Γ (one valley) and at a point near k = (0.27, 0.27, 0.27) (8 valleys, 0.21 eV higher). Here k is in the reciprocal axes of the conventional cell. Valleys with a barrier of under 15 meV between them count as one.", "The undoped values hang on the gap, and the coefficient above all on the assumption that electrons and holes have the same relaxation time. At 900 K the two sets disagree even in its sign, so the bands alone don't settle it. At 900 K they hold only for a perfect crystal, since a real one's defects can outnumber so few carriers. At 300 and 600 K the gap is too wide for the sums to give them.", "The highest power factor is sought among the dopings of 10¹⁷ to 10²¹ per cm³ that give the coefficient the carriers' own sign, and leave the Fermi level within 0.5 eV of the gap. At 600 and 900 K it is still rising at one of those limits. At 300 K its coefficient is under 100 μV/K in size, so the carriers' own conduction of heat would leave a poor thermoelectric."], "on_the_method": {"known_error": "In our only tests with gaps over 1 eV in r²SCAN, on three oxides and TiCoSb, whose gaps reach 2.2 eV, it fell short of all 14 measured coefficients, typically by a third."}}, "run_times": {"this_property": ["r²SCAN single point, 2 runs (12 atoms): 5 s (32 k-points) and 13 s (108 k-points) on 4 vCPUs.", "r²SCAN single point with band energies, 2 runs (12 atoms, 32 k-points): 7 s (bands at 9 k-points) and 11 s (bands at 33 k-points) on 4 vCPUs.", "r²SCAN+SOC single point with band energies, 3 runs (12 atoms, 32 k-points): from 10 s (bands at 12 k-points) to 34 s (bands at 82 k-points) on 16 vCPUs (AMD EPYC), summing to 73 s.", "BoltzTraP2, band interpolation and Boltzmann transport (12 atoms, 10 bands, 130 irreducible k-points): 4 s on 4 vCPUs (AMD EPYC).", "BoltzTraP2, band interpolation and search for valleys (12 atoms, 10 bands, 130 irreducible k-points): 3 s on 4 vCPUs (AMD EPYC).", "Together these used 22 vCPU-minutes."]}}